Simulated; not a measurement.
{"formula": "KScF4", "space_group": "C2/m", "property": "lattice thermal conductivity", "of": {"temperature_K": 300}, "method": {"name": "harmonic phonons by finite displacements in r²SCAN", "program": "Our DFT code for the forces and phonopy 4.13 for the interpolation, with our own scripts for the force constants and sums", "known_error": "In our tests of r²SCAN, 11 of 136 crystals with a measured structure had an imaginary mode, and in 7 crystals whose lowest mode was at 20i to 73i cm⁻¹, VASP's lay within 9 cm⁻¹ of it."}, "notes": ["Wavevectors q are in the reciprocal axes of the conventional cell.", "The remaining notes are on the crystal's structure and ground state.", "The gap of a halide in r²SCAN is typically 25 to 35% too narrow, by our tests."], "caution": "Some of these results are doubtful; see the notes after them.", "values": {"conductivity_W_per_m_K": null}, "structure": {"cell": {"a": 15.524, "b": 4.08, "c": 13.325, "beta": 108.08}, "sites": [["K", "4i", 0.2446, 0, 0.1357], ["K", "4i", 0.3623, 0, 0.6357], ["Sc", "4i", 0.0268, 0, 0.8603], ["Sc", "4i", 0.1215, 0, 0.6144], ["F", "2a", 0, 0, 0], ["F", "2c", 0, 0, 0.5], ["F", "4i", 0.0449, 0, 0.7158], ["F", "4i", 0.1041, 0, 0.2175], ["F", "4i", 0.1606, 0, 0.929], ["F", "4i", 0.1794, 0, 0.504], ["F", "4i", 0.2344, 0, 0.7326], ["F", "4i", 0.3813, 0, 0.3815], ["F", "4i", 0.4715, 0, 0.1441]], "relaxed_in": "r²SCAN", "starting_structure": "a measured one from the Crystallography Open Database"}, "ground_state": {"method": "r²SCAN", "program": "our DFT code", "energy_above_hull_meV_per_atom": 11, "magnetic_order": "none"}, "notes_on_the_results": {"notes": ["No conductivity was calculated, since the Boltzmann equation needs every phonon to be real.", "There are imaginary modes at 2 of the 6 wavevectors that were calculated. The lowest calculated mode is 49i cm⁻¹ at q = (1/2, 1/2, 0). It has 95% of its kinetic energy on F. F moves furthest. So the crystal would distort at 0 K, unless zero-point motion prevents it. Heat can make such a structure stable, which harmonic phonons can't show."]}, "run_times": {"this_property": ["Our DFT code, r²SCAN single point (24 atoms, 40 k-points): 29 s on 4 vCPUs (AMD EPYC).", "Our DFT code, r²SCAN single point, 202 runs: from 11 s (24 atoms, 40 k-points) to 33 s (48 atoms, 20 k-points) on 16 vCPUs (AMD EPYC), summing to 71 min.", "Our DFT code, r²SCAN DFPT permittivity and Born charges with their ground state (24 atoms, 36 k-points, further k-points of its own for the field's response): 20 s on 16 vCPUs (AMD EPYC).", "phonopy, phonon spectrum and thermal properties from given force constants (24 atoms): 12 s on 4 vCPUs (AMD EPYC).", "phonopy, phonon density of states from given force constants (24 atoms): 6 s on 4 vCPUs (AMD EPYC).", "Together these used 19 vCPU-hours."]}}